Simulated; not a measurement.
{"formula": "CuC10N2H8Cl4", "space_group": "P-1", "property": "refractive index and optical absorption", "method": {"name": "r²SCAN+rVV10 by independent particles, moved to HSE06's gap, without excitons, local fields, phonons or spin–orbit coupling", "program": "dft", "known_error": "We have no test on magnets, and in our tests on 54 other crystals with direct gaps over 1.2 eV, it missed the refractive index measured below the gap by 3% on average."}, "notes": ["The onsets share the error of HSE06's gap. In our tests on 44 magnetic insulators of 3d metals, HSE06 missed the measured gap, mostly an edge of absorption, by 0.7 eV on average, and was usually too wide.", "The remaining notes are on the crystal's structure and ground state.", "r²SCAN binds monovalent Cu in halides too weakly against divalent Cu and the metal, by 0.3 to 0.5 eV for each Cu atom in our tests against measurement. So it makes the real CuCl, CuBr and CuI unstable, and halides with less Cu too stable.", "Without a U, the gap in r²SCAN+rVV10 of a compound with moments on an open d shell can be several times too narrow.", "r²SCAN+rVV10 can choose the wrong magnetic order, or give one to a crystal that really has none."], "caution": "Some of these results are doubtful; see the notes after them.", "values": {"refractive_index_at_long_wavelengths": 1.77, "electronic_permittivity": 3.13, "refractive_index_at_589_nm": 1.8, "refractive_index_at_589_nm_by_polarisation": {"at 16° from a": 1.62, "at 42° from b": 1.83, "at 28° from c": 1.94}, "birefringence_at_long_wavelengths": 0.303, "birefringence_at_589_nm": 0.323, "abbe_number": 30, "onset_of_direct_absorption_at_1_per_μm_eV": 3.48, "onset_above_band_gap_eV": 0.01, "onset_of_direct_absorption_at_10_per_μm_eV": 5.05, "direct_absorption_at_589_nm_per_μm": 0, "efficiency_of_an_ideal_solar_cell_0.5_μm_thick_by_direct_absorption_percent": 0.6}, "structure": {"cell": {"a": 3.723, "b": 7.632, "c": 11.417, "alpha": 72.32, "beta": 90.36, "gamma": 86.35}, "sites": [["N", "2i", 0.0177, 0.9039, 0.8555], ["H", "2i", 0.022, 0.4975, 0.2069], ["H", "2i", 0.1374, 0.3506, 0.0426], ["H", "2i", 0.1608, 0.1521, 0.7388], ["H", "2i", 0.2971, 0.0292, 0.5651], ["Cu", "1a", 0, 0, 0], ["C", "2i", 0.0266, 0.6461, 0.7775], ["C", "2i", 0.0376, 0.273, 0.1307], ["C", "2i", 0.1268, 0.0092, 0.7469], ["C", "2i", 0.1578, 0.7544, 0.6678], ["C", "2i", 0.2027, 0.9396, 0.6503], ["Cl", "2i", 0.2682, 0.6575, 0.5531], ["Cl", "2i", 0.4133, 0.7661, 0.1023]], "relaxed_in": "r²SCAN+rVV10", "starting_structure": "a measured one from the Crystallography Open Database"}, "ground_state": {"method": "r²SCAN+rVV10", "program": "dft", "energy_above_hull_meV_per_atom": 285, "magnetic_order": "antiferromagnetic"}, "notes_on_the_results": {"notes": ["Every transition is moved up by 1.88 eV, which makes the least direct gap 3.48 eV, as in HSE06. That is also its band gap, to within 0.02 eV.", "The transition across r²SCAN+rVV10's least direct gap is forbidden or nearly so: its Kane energy 2|p|²/m is under 0.01 eV. The first transition at that point whose mean Kane energy is 1 eV or more lies 2.89 eV higher.", "Some polarisation reaches 1 per μm at 3.48 eV, and each has done so by 4.56 eV. But they don't all reach it at once until 4.84 eV.", "Up to 10 eV, the mean ε₂, smoothed by 0.1 eV, has peaks of 0.91 at 5.5 eV, 6.5 at 6.7 eV and 3.7 at 7.4 eV.", "The shift exceeds the gap that it corrects, so the strength of the absorption near the edge is uncertain. Where that absorption is strong, the index is uncertain too, even at long wavelengths. In a magnet one shift for all transitions is crude, and those within an ion's own shell, which colour many such crystals, are missing. Local fields, which are strong in a molecule or a molecular ion, would lower the index most along its bonds, and can halve the birefringence.", "The remaining notes are on the crystal's structure and ground state.", "Its volume ends 6% smaller than in the measured structure from which it began. The calculation leaves out thermal and zero-point expansion."]}, "run_times": {"this_property": ["HSE06 single point with band energies (50 atoms, 12 k-points, bands at 7 k-points, spin-polarised): 60 s on 32 vCPUs (AMD EPYC).", "r²SCAN+rVV10 single point with independent-particle optics (50 atoms, 72 k-points, 36-point k-mesh for the optics, 243 bands, k·p interpolation between the k-points, spin-polarised): 2.2 min on 16 vCPUs (AMD EPYC).", "r²SCAN+rVV10 single point with independent-particle optics (50 atoms, 72 k-points, 1 k-point for the optics, 68 empty bands, spin-polarised): 2.1 min on 16 vCPUs (AMD EPYC).", "Together these used 1.7 vCPU-hours."]}}